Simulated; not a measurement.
{"formula": "In3CrCl6", "space_group": "R-3c", "property": "band gap", "method": {"name": "HSE06, without phonons or spin–orbit coupling", "program": "dft", "known_error": "In our tests on 44 magnetic insulators of 3d metals, HSE06 missed the measured gap, mostly an edge of absorption, by 0.7 eV on average, and was usually too wide."}, "notes": ["The least direct gap is taken within one spin.", "HSE06 with spin–orbit coupling isn't set up here for magnets.", "Spin–orbit coupling, which is left out, may change this gap.", "Coordinates of k are in the reciprocal axes of the conventional cell.", "The remaining notes are on the crystal's structure and ground state.", "r²SCAN+U+rVV10 can choose the wrong magnetic order, or give one to a crystal that really has none."], "caution": "The crystal's structure or ground state is in some doubt; see the notes after the results.", "structure": {"cell": {"a": 11.913, "c": 13.546}, "sites": [["In", "18e", 0.3761, 0, 0.25], ["Cr", "6b", 0, 0, 0], ["Cl", "36f", 0.0197, 0.17, 0.3972]], "relaxed_in": "r²SCAN+U+rVV10 (U = 1 eV on Cr)", "starting_structure": "a calculated one from the Alexandria database"}, "values": {"band_gap_eV": 2.19, "gap_type": "indirect", "valence_top_at": "zone-boundary point k = (0.5, 0.5, 0)", "conduction_bottom_at": "Γ", "least_direct_gap_eV": 2.31, "least_direct_gap_at": "zone-boundary point k = (0.5, 0.5, 0)", "band_gap_with_spin_orbit_eV": null, "sizes_of_the_largest_moments_within_atomic_spheres_μB": {"Cr": 2.79}}, "ground_state": {"method": "r²SCAN+U+rVV10", "program": "dft", "energy_above_hull_meV_per_atom": 52, "band_gap_eV": 1.46, "magnetic_order": "ferromagnetic", "kind_of_order_is_decided_in_this_method": false}, "notes_on_the_results": {"notes": ["Both edges belong to the majority spin.", "The remaining notes are on the crystal's structure and ground state.", "The magnetic order is undecided, since the lowest states are too close to rank with confidence.", "The gap depends on the order: in r²SCAN+U+rVV10 and on the same k-points, another state, with opposed spins and no net moment, has a gap that is 0.09 eV wider."]}, "run_times": {"this_property": ["HSE06 single point with band energies (20 atoms, 3×3×3 k-mesh, bands at 3 k-points, spin-polarised): 2.5 min on 16 vCPUs (Intel Xeon)."]}}